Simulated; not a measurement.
{"material": "amorphous Si₇₃N₂₇ at 2.443 g/cm³", "nominal_atomic_percent": {"N": 27.0, "Si": 73.0}, "how_its_cells_were_made": "Learned potentials (NEPs) cooled 6 melts of about 100 atoms (starting temperature 3000 to 3400 K) at 5.4 to 21 K/ps, at the stated density. Of several coolings of each, the amorphous one of lowest energy was annealed by the learned potential PET-MAD. The amorphous ones were 6 from NEP89. VASP, in r²SCAN+rVV10 without spin, then relaxed each glass's atoms at 0 K. Springs hindered gas molecules from forming while it was hot. The density is an input. So fast a quench leaves far more dangling bonds than a real film has, and the composition may really crystallise or unmix.", "cell": "Number 5 of 6. One cell's values scatter about the glass's.", "atoms_in_the_cell": {"N": 26, "Si": 71}, "structure": {"method": "A learned potential's quench, last relaxed in r²SCAN+rVV10 by our DFT code.", "cubic_cell_side_angstrom": 11.703, "positions_angstrom": {"N": [[3.08, 0.9, 6.03], [0.48, 8.14, 10.32], [2.05, 10.6, 10.67], [1.33, 3.51, 9.86], [1.04, 11.25, 1.76], [11.06, 10.53, 11.09], [6.53, 11.21, 2.26], [10.77, 1.51, 2.05], [4.51, 10.28, 5.41], [8.55, 10.59, 0.38], [3.75, 11.2, 2.8], [0.59, 1.24, 11.34], [10.22, 8.31, 0.74], [9.58, 1.39, 11.22], [5.07, 8.83, 2.85], [3.82, 0.01, 8.64], [5.27, 1.17, 4.23], [5.83, 0.66, 6.79], [1.57, 1.51, 8.49], [5.0, 1.86, 1.55], [11.16, 3.75, 0.18], [7.88, 8.67, 2.29], [8.99, 11.2, 9.33], [10.11, 10.37, 2.74], [9.37, 8.48, 9.81], [3.24, 1.42, 10.92]], "Si": [[8.63, 9.61, 8.7], [8.67, 6.85, 9.87], [2.52, 4.14, 1.1], [2.47, 0.36, 7.57], [9.27, 9.54, 1.6], [3.33, 8.15, 8.41], [1.73, 1.88, 10.2], [0.89, 4.54, 11.16], [6.57, 7.79, 6.27], [11.0, 7.01, 1.55], [7.51, 0.36, 6.3], [11.24, 11.55, 2.68], [6.23, 9.67, 8.88], [7.9, 3.93, 0.88], [6.28, 6.27, 4.5], [4.43, 7.08, 3.39], [2.71, 3.99, 4.97], [4.78, 9.16, 6.81], [10.24, 4.71, 1.3], [5.26, 4.33, 5.62], [6.92, 2.12, 9.18], [5.38, 10.35, 11.14], [9.57, 11.39, 10.93], [1.17, 4.64, 6.64], [10.24, 5.33, 9.03], [8.33, 2.15, 4.87], [10.33, 2.24, 3.59], [0.74, 3.03, 8.27], [6.76, 4.16, 7.64], [5.21, 7.51, 9.56], [1.56, 9.32, 9.55], [5.51, 0.35, 8.45], [2.34, 8.1, 4.2], [10.94, 2.04, 0.38], [0.53, 6.44, 9.79], [8.86, 3.8, 6.49], [6.9, 6.5, 8.3], [7.49, 9.84, 5.34], [4.46, 5.33, 1.58], [1.1, 8.21, 6.25], [10.98, 4.47, 3.5], [7.89, 1.92, 11.36], [8.92, 0.84, 8.2], [5.85, 3.39, 2.06], [3.84, 9.81, 3.83], [10.52, 5.47, 6.68], [7.09, 11.47, 0.6], [1.58, 4.87, 3.08], [3.53, 11.5, 10.36], [2.11, 1.63, 4.71], [10.71, 8.83, 10.89], [10.08, 2.96, 8.34], [0.96, 10.26, 7.47], [4.65, 0.34, 5.6], [5.17, 0.51, 2.67], [10.6, 7.61, 5.72], [3.36, 1.94, 0.9], [6.16, 2.7, 4.27], [10.78, 11.47, 6.77], [5.42, 6.85, 0.1], [1.81, 6.52, 7.82], [7.65, 6.17, 0.29], [6.74, 9.66, 3.07], [0.8, 11.27, 0.01], [10.08, 6.63, 3.67], [7.96, 6.93, 2.62], [11.64, 0.78, 4.86], [4.45, 8.75, 1.03], [1.6, 7.11, 2.26], [2.34, 0.51, 2.46], [9.49, 9.54, 6.41]]}}, "density": {"method": "It's an input.", "g_per_cm3": 2.44}, "pressure": {"method": "The static pressure at that density, in r²SCAN+rVV10 by our DFT code.", "known_error": "It was within 1.5 GPa of VASP's in 19 films. It depends on the quench, and isn't a prediction of a deposited film's stress.", "gpa": -1.8}, "thermal_conductivity": {"method": "Calculated by the harmonic theory of Allen and Feldman, in r²SCAN+rVV10 without spin, by our plane-wave PAW DFT code. That relaxed the cell's atoms again at its volume, to 0.003 eV/Å, and found its force constants by perturbation theory, at 500 eV and the k-point (¼, ¼, ¼). They were interpolated to 4×4×4 wavevectors. The long-ranged forces of the Born charges are left out in this cell, where the filled and empty levels at that k-point, which may be a defect's, lie within 0.5 eV, and the levels there are smeared by 0.05 eV. A mode's diffusivity sums its couplings to the others by the heat flux, and we gave that sum's delta function a Gaussian's standard deviation of 1.3 meV, which is four spacings of the lower half of the modes. The modes have Bose–Einstein statistics, and the structure is frozen at every temperature. Anharmonicity, the long free paths of sound waves, any electrons' heat and a film's interfaces are left out.", "known_error": "It failed its check, and can read far too low. For 17 films of silicon nitride, silicon and carbon at room temperature, it gave a median 0.7 of the measured value, and 0.4 to 1.0 for eight in ten. It told them apart no better than one constant does. Hydrogenated silicon came out at a third of the measured value, and a bulk diamond-like carbon at under a tenth. Three carbon films read 0.8 to 1.5 at room temperature, and 0.4 to 0.9 at 100 K.", "cautions": ["Some of these results are doubtful; see the notes after them."], "at_300_k_w_per_m_k": 0.803, "along_x_y_and_z_at_300_k_w_per_m_k": [0.786, 0.822, 0.802], "by_temperature_w_per_m_k": {"100 K": 0.425, "150 K": 0.594, "200 K": 0.697, "250 K": 0.762, "300 K": 0.803, "400 K": 0.851, "500 K": 0.877, "600 K": 0.891}, "notes_on_the_results": {"cautions": ["In this cell, halving or doubling the Gaussian changes the value at 100 K by 18%."]}}, "run_times": ["r²SCAN+rVV10 relaxation, perturbation theory and Allen–Feldman sums in our DFT code (97 atoms): 482 s on 16 vCPUs (AMD EPYC)."]}